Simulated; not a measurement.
{"formula": "Ba6Zn6ZrS14", "space_group": "I4/mcm", "property": "band gap", "method": {"name": "HSE06, without phonons or spin–orbit coupling, but for the values that name the coupling", "program": "dft", "known_error": "In our tests on 150 semiconductors to which it gave 1 to 4 eV, HSE06 missed the measured gap by 0.3 eV on average, and was up to about 1 eV too narrow in ionic ones."}, "notes": ["In our tests on 16 gaps under 4 eV, HSE06 with the coupling was 0.2 eV narrower than measured on average, and it can be 1 eV narrower in an ionic crystal.", "Coordinates of k are in the reciprocal axes of the conventional cell."], "structure": {"cell": {"a": 16.287, "c": 9.848}, "sites": [["Ba", "8h", 0.2288, 0.7288, 0], ["Ba", "16j", 0.1983, 0, 0.25], ["Zn", "8h", 0.3825, 0.8825, 0], ["Zn", "16l", 0.0891, 0.5891, 0.15], ["Zr", "4c", 0, 0, 0], ["S", "4a", 0, 0, 0.25], ["S", "4b", 0, 0.5, 0.25], ["S", "16k", 0.0157, 0.6729, 0], ["S", "16k", 0.1122, 0.1135, 0], ["S", "16l", 0.1682, 0.6682, 0.2919]], "relaxed_in": "r²SCAN+rVV10", "starting_structure": "a calculated one from the Materials Project"}, "values": {"band_gap_eV": 2.66, "gap_type": "direct", "valence_top_at": "Γ", "conduction_bottom_at": "Γ", "least_direct_gap_eV": 2.66, "band_gap_with_spin_orbit_eV": 2.61}, "ground_state": {"method": "r²SCAN+rVV10", "program": "dft", "energy_above_hull_meV_per_atom": 0, "band_gap_eV": 2.06, "magnetic_order": "none"}, "notes_on_the_results": {"notes": ["The conduction bands are as low at the zone-boundary point k = (0.5, 0.5, 0), to within 0.01 eV.", "The gap with spin–orbit coupling is HSE06's, less the 0.05 eV that the coupling takes from the gap in r²SCAN on this structure."]}, "run_times": {"this_property": ["HSE06 single point with band energies (54 atoms, 3 k-points, bands at 1 k-point): 4.8 min on 32 vCPUs (AMD EPYC).", "r²SCAN single point, 2 runs (54 atoms): 27 s (3×3×3 k-mesh) and 60 s (45 k-points) on 16 vCPUs.", "r²SCAN single point with band energies, 2 runs (54 atoms, 3×3×3 k-mesh): 73 s (bands at 14 k-points) and 2.1 min (bands at 29 k-points) on 16 vCPUs (AMD EPYC).", "r²SCAN+SOC single point with band energies (54 atoms, 3×3×3 k-mesh, with a search for the band edges): 2.9 h on 16 vCPUs (AMD EPYC).", "Together these used 50 vCPU-hours.", "Of these, the runs added for a study of the band edges with spin–orbit coupling used 47 vCPU-hours."]}}